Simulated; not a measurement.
{"formula": "NiRuAs", "space_group": "F-43m", "property": "orbital make-up of the electronic states", "method": {"name": "r²SCAN, with Löwdin's projections of the states", "program": "our DFT code", "known_error": "In our tests on 61 crystals, our DFT code and VASP agreed within 0.05 eV on a centre and 1 point on a share nine times in ten, but another choice of orbitals often changes a share by 10 to 60% of itself, and typically moves a centre by 0.1 eV, or by 0.3 for an early metal's d and 0.7 for a metal's p."}, "notes": ["Our DFT code projects the states on free atoms' orbitals, made orthogonal by Löwdin's method, and our own script averages over energy, so counts and shares are approximate.", "A shell's centre is the mean energy of the middle 80% of its filled states, over all its element's atoms, and its marks are the means around their 10% and 90% points. Its count includes its share of the bonds, so a formally empty shell has one too.", "Energies are from the Fermi level, and states are counted down to −12 eV, or −17 for As 4s and As 4p. A shell may have gaps between its marks, so its centre is a mean and needn't be a level. Weight in a distant band can pull a mark far out, and the centre too.", "Densities of states are of both spins, and are converged to about 5%, except beside narrow peaks and in dips. Those at the Fermi level are averaged over about 0.1 eV, so beside a steep edge they take in its tail.", "The rest of the states lies in shells that aren't named, such as most elements' outer s, or in no orbital, as between the atoms. Most metals' empty p shells aren't projected on, so their neighbours' counts and shares take in part of that weight."], "values": {"filled_shells": {"Ni 3d": {"electrons_per_atom": 8.9, "centre_eV": -1.96, "lower_mark_eV": -3.7, "upper_mark_eV": -1.0}, "Ru 4d": {"electrons_per_atom": 7.4, "centre_eV": -2.47, "lower_mark_eV": -5.5, "upper_mark_eV": -0.6}, "As 4s": {"electrons_per_atom": 1.5, "centre_eV": -12.71, "lower_mark_eV": -13.3, "upper_mark_eV": -9.2}, "As 4p": {"electrons_per_atom": 3.5, "centre_eV": -5.34, "lower_mark_eV": -6.7, "upper_mark_eV": -3.1}}, "states_at_the_fermi_level_per_eV_per_atom": 0.47, "mean_states_per_eV_per_atom_in_ranges_from_the_fermi_level": {"−1.5 to 0 eV": 1.28, "−0.3 to 0 eV": 0.6, "0 to 0.3 eV": 0.41, "0 to 1.5 eV": 0.44}, "shares_at_the_fermi_level_percent": {"Ru 4d": 53, "Ni 3d": 28, "As 4p": 9, "As 4s": 2, "the rest": 8}, "states_at_the_fermi_level_per_eV_per_atom_of_its_element": {"Ni 3d": 0.39, "Ru 4d": 0.75, "As 4s": 0.035, "As 4p": 0.13}}, "structure": {"cell": {"a": 5.552}, "sites": [["Ni", "4a", 0, 0, 0], ["Ru", "4b", 0.5, 0.5, 0.5], ["As", "4c", 0.25, 0.25, 0.25]], "relaxed_in": "r²SCAN", "starting_structure": "a calculated one from the Open Quantum Materials Database"}, "ground_state": {"method": "r²SCAN", "program": "our DFT code", "energy_above_hull_meV_per_atom": 59, "magnetic_order": "none"}, "notes_on_the_results": {"notes": ["Within 1.5 eV of the Fermi level the density of states, per eV and atom and averaged over about 0.1 eV, is highest (2.52) at −1.30 eV. It stays above half of that from −2.03 to −0.88 eV, which reaches beyond those 1.5 eV. Within 1.5 eV of the Fermi level it is lowest (0.22) at +0.45 eV."]}, "run_times": {"this_property": ["Our DFT code, r²SCAN single point with density of states (3 atoms, 11×11×11 k-mesh, 20×20×20 k-mesh for the density of states): 25 s on 4 vCPUs (Intel Xeon)."]}}